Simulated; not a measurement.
{"formula": "MnPt2Sn4", "space_group": "R-3m", "property": "altermagnetism and spin splitting", "method": {"name": "r²SCAN", "program": "dft", "known_error": "Its classing of a given order agreed with a second analysis for all 137 antiferromagnets in our tests, so it is as sure as the calculated order and structure."}, "notes": ["The values leave out spin–orbit coupling.", "The remaining notes are on the crystal's structure and ground state.", "r²SCAN puts grey tin, the reference for Sn, about 0.1 eV per atom too far below white tin, the metal (against the real difference in Mehl et al., arXiv:2010.07168). So a metal's formation energy can be about 0.1 eV too high for each Sn atom, as our fit to measured intermetallics also finds, with a wide scatter. That changes its energy above the hull only where elemental Sn is a competing phase.", "r²SCAN can give a metal moments that are too large, or that the real one lacks, and can choose the wrong order."], "values": {"is_altermagnet": false, "largest_spin_moment_within_a_sphere_μB": 3.97}, "structure": {"cell": {"a": 4.37, "c": 27.448}, "sites": [["Mn", "3a", 0, 0, 0], ["Pt", "6c", 0, 0, 0.0965], ["Sn", "6c", 0, 0, 0.2011], ["Sn", "6c", 0, 0, 0.3851]], "relaxed_in": "r²SCAN", "starting_structure": "a calculated one from the Alexandria database"}, "ground_state": {"method": "r²SCAN", "program": "dft", "energy_above_hull_meV_per_atom": 3, "magnetic_order": "antiferromagnetic"}, "notes_on_the_results": {"notes": ["In the calculated order, spins are parallel out to 8.74 Å, and opposed in all of the Mn–Mn pairs at 9.49 Å and in all at 10.45 Å. The real crystal's pattern can be another.", "It isn't an altermagnet, since a translation takes one spin's atoms to the other's, which makes the two spins' bands the same at every k-point. None of the orders that were searched is one."]}}